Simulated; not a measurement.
{"formula": "SrPtRhO6", "space_group": "P312", "property": "infrared spectrum", "method": {"name": "PBEsol+U (U = 3.5 eV on Rh), from the harmonic vibrations at Γ and the Born charges", "program": "dft", "known_error": "In our tests of r²SCAN on 200 measured infrared and Raman lines of 41 crystals, half of the frequencies were within 1.6% and nine in ten within 7%, soft ones worst, but no intensity was compared with a measurement; none of those tests was on a magnet or was in PBEsol+U."}, "notes": ["By symmetry, the optical modes are 3A1, seen in Raman spectra alone; 5A2, seen in infrared spectra alone; and 8E, seen in both Raman and infrared spectra.", "Only a few kinds of bond are examined in naming a mode's motion, so it may also stretch others.", "The lines are at their harmonic, transverse frequencies. Stability away from Γ wasn't calculated. Intensities are areas, averaged over directions and for a mole of the formula as it's written. A relative one has the largest as 100, and is null where symmetry forbids the line. Brackets give the direction of the field that is absorbed. Only the main shares of the kinetic energy are given.", "The remaining notes are on the crystal's structure and ground state.", "The ground state's two gaps alone don't show whether spin–orbit coupling has inverted the bands.", "The magnetic orders were compared without spin–orbit coupling, which is strong on Rh, and can change which is lowest.", "r²SCAN can choose the wrong magnetic order, or give one to a crystal that really has none."], "caution": "Some of these results are doubtful; see the notes after them.", "values": {"infrared_active_lines": 13, "strongest_line_cm-1": null}, "structure": {"cell": {"a": 5.207, "c": 5.342}, "sites": [["Sr", "1a", 0, 0, 0], ["Pt", "1d", "1/3", "2/3", 0.5], ["Rh", "1f", "2/3", "1/3", 0.5], ["O", "6l", 0.3732, 0.004, 0.3004]], "relaxed_in": "r²SCAN", "starting_structure": "a calculated one from the Alexandria database"}, "ground_state": {"method": "r²SCAN", "program": "dft", "energy_above_hull_meV_per_atom": 47, "magnetic_order": "antiferromagnetic"}, "notes_on_the_results": {"notes": ["In r²SCAN the gap is under 0.3 eV, so the crystal was relaxed again in PBEsol+U, with a U of 3.5 eV on Rh. These results are for that crystal, and the structure that is given is the one from which it began. The new cell is 1.3% smaller, and its gap on the k-mesh is 0.07 eV. In PBEsol+U the gap is only 0.06 eV, under our limit of 0.1 eV, below which the response to a field may not be converged. So the spectrum's numbers are only as calculated, and none but the number of lines counts as a value.", "The Born charges, as means over directions and each element's atoms, are 2.40 for Sr, 5.92 for Pt, 2.53 for Rh and −1.81 for O. A line's dipole needn't follow from the mean Born charges, since their principal values run from 1.27 to 4.66 for Sr, from 2.27 to 7.74 for Pt and from −3.26 to −0.51 for O.", "Spin–orbit coupling may invert the bands, and these values, which leave it out, could then be far off.", "The remaining notes are on the crystal's structure and ground state.", "Without a U, the gap in r²SCAN of a compound with moments on an open d shell can be several times too narrow."]}, "run_times": {"this_property": ["PBEsol+U single point, 8 runs (18 atoms, spin-polarised): from 13 s to 22 s (both of those: 32 k-points, light settings) on 4 vCPUs (Intel Xeon), summing to 2.2 min.", "PBEsol+U single point (18 atoms, 500 k-points, spin-polarised): 19 s on 16 vCPUs (Intel Xeon).", "PBEsol+U search for the lowest filling of the orbitals, 2 runs (18 atoms, 12 k-points, spin-polarised, light settings): 11 to 14 s each on 4 vCPUs (Intel Xeon).", "PBEsol+U relaxation (18 atoms, 196 k-points, spin-polarised, 5 steps): 13 s on 16 vCPUs (AMD EPYC).", "PBEsol+U single point with band energies, 4 runs (18 atoms, 500 k-points, spin-polarised): from 12 s (bands at 21 k-points) to 45 s (bands at 146 k-points) on 16 vCPUs, summing to 92 s.", "PBEsol+U DFPT Γ-point phonons, permittivity and Born charges with their ground state (18 atoms, 196 k-points, 484-point k-mesh for the density and further k-points of its own for the field's response, spin-polarised): 4.2 min on 32 vCPUs (Intel Xeon).", "Together these used 3.0 vCPU-hours."]}}